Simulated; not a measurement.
{"formula": "CaCl2", "space_group": "P4_2/mnm", "property": "relaxed structure and ground state", "method": {"name": "RPBE", "program": "dft", "in_general": "The crystal is relaxed with density functional theory in a plane-wave PAW code, using RPBE, a GGA functional, with spin. DFT starts from a learned potential's guess (PET-MAD or PET-OMat) where that lies near the starting structure, and from the starting structure too where the guess goes far. A few collinear magnetic orders are tried wherever a moment survives, and the relaxation keeps the starting symmetry unless such an order lowers it. All this is at 0 K, for perfectly ordered crystals, without zero-point energy, spin–orbit coupling, a Hubbard U or long-range dispersion forces."}, "structure": {"cell": {"a": 6.593, "c": 4.264}, "sites": [["Ca", "2a", 0, 0, 0], ["Cl", "4f", 0.3046, 0.3046, 0]], "relaxed_in": "RPBE", "starting_structure": "a measured one from the Crystallography Open Database", "before_relaxation": {"space_group": "Pnnm", "cell": {"a": 6.24, "b": 6.43, "c": 4.2}, "sites": [["Ca", "2a", 0, 0, 0], ["Cl", "4g", 0.275, 0.325, 0]]}}, "values": {"volume_Å3_per_atom": 30.89, "density_g_per_cm3": 1.99, "formation_energy_eV_per_atom": -2.379, "band_gap_eV": 5.45, "least_direct_gap_eV": 5.45, "magnetic_order": "none"}, "measured": ["Measured at an unlisted temperature, in space group Pnnm: a = 6.240 Å, b = 6.430 Å and c = 4.200 Å (Zeitschrift für Kristallographie 90, 374, 1935; COD 1011280). Cells that old were often given in kX units, and so may be 0.2% too short. The relaxed volume is 10.0% larger. The relaxed crystal is more symmetric than the measured one: its cell's shape differs by strains of up to 2.3%, and its atoms are displaced by up to 0.23 Å."], "notes_on_the_results": {"notes": ["Relaxed CaCl₂: space group P4_2/mnm, 6 atoms in the primitive cell, 30.89 Å³ per atom, 1.99 g/cm³", "The crystal began in space group Pnnm with 6 atoms in the primitive cell, and ended within 0.03 Å of this higher symmetry.", "Neighbours: Ca has 6 Cl (4 at 2.80 and 2 at 2.84 Å) [CaCl₆ octahedron, angles 81 to 99°]. Cl has 3 Ca (2 at 2.80 and 1 at 2.84 Å).", "Formation energy: −2.379 eV per atom, from fcc Ca (space group Fm-3m) and Cl₂ molecules.", "Magnetism: no moments survive from a start with parallel spins.", "Band gap (RPBE): 5.45 eV, direct, at Γ."]}, "run_times": {"this_calculation": ["RPBE single point (6 atoms, 54 k-points, spin-polarised): 4 s on 4 vCPUs (Intel Xeon).", "RPBE relaxation, 3 runs (6 atoms): from 4 s (192 k-points, 2 steps) to 5 s (54 k-points, 2 steps) on 4 vCPUs, summing to 14 s.", "RPBE single point with band energies, 2 runs (6 atoms, 54 k-points): 4 s (bands at 14 k-points) and 11 s (bands at 93 k-points) on 4 vCPUs (Intel Xeon).", "Together these used 2.2 vCPU-minutes."]}}